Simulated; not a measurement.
{"material": "perovskite SrTiO₃ with 1 Ti vacancy and 2 O vacancies in 8 formula units, in the lowest arrangement found, stress-free", "wanted": "its permittivity, soft modes and gap, as a capacitor's dielectric", "series": ["perovskite SrTiO₃ with n times 1 Ti vacancy and 2 O vacancies, in the lowest arrangement found, stress-free: the share changes", "perovskite ATiO₃ with 1 Ti vacancy and 2 O vacancies in 8 formula units, in the lowest arrangement found, stress-free: A changes", "perovskite SrMO₃ with 1 M vacancy and 2 O vacancies in 8 formula units, in the lowest arrangement found, stress-free: M changes"], "method": "Plane-wave PAW DFT in VASP 6.6.1 (a patched build, r10), at 0 K and without spin, in a neutral periodic cell, Sr₈Ti₇O₂₂. It has a cutoff of 600 eV, mostly the GW potentials, a correction for Pulay stress, and 8 k-points, moved a quarter of a step off Γ. The learned potential PET-MAD relaxed all 21 distinct arrangements of the added and missing atoms. It then searched for distortions from 195 shaken starts, and PBEsol relaxed its lowest minimum. The arrangements had two searches, of which the second and longer favoured symmetric ones, and replaced the first only if PBEsol put it 3 meV per formula unit lower. Each functional relaxed the atoms and the lattice itself, and went on downhill wherever a vibration at Γ was unstable, alone or with a strain, whose stiffness was taken from the learned potential. So only distortions with this cell's period were tried. Force constants are by central differences: along all 108 directions in PBEsol, and along the soft and polar ones (24 in r²SCAN+rVV10 and 23 in the LDA) in the others, with PBEsol's between the rest. Optical permittivities and Born charges are by perturbation theory, which VASP doesn't have for meta-GGAs. So each permittivity that is labelled r²SCAN+rVV10 has that functional's structure and forces, but PBEsol's optical part and Born charges on that structure. For fields of 1 MV/cm, the atoms are relaxed at fixed strain under the field's forces on their zero-field Born charges, with the symmetry that the field leaves. Gaps are on a finer mesh through Γ. A hybrid's is for the r²SCAN+rVV10 structure, as PBEsol's gap there plus the hybrid's change from it on a coarse mesh. The dielectric-dependent hybrid is PBE0 with its share of exact exchange set to 1 over PBEsol's mean optical permittivity there.", "definitions": "Permittivities are relative and at fixed strain, for one domain with classical ions at 0 K, and have no part from moving walls, hopping defects or carriers. a, b and c are the conventional axes of the ideal perovskite structure, as this cell deforms them. Where it shears them, values along a, b and c are along the three perpendicular directions that lie nearest to them. A mean is a third of the trace. A numerical range is for every force constant being 0.1 eV/Å² stiffer or softer, and a permittivity is given as over a value where a direction that carries a dipole is too flat to resolve. The permittivity between two fields is the change in electric displacement over the change in field, each applied to the relaxed cell. An axis's soft mode is the lowest transverse vibration that gives at least a tenth of the ions' permittivity along it, or else the one that gives most. Where several give about a tenth, a slight change in the forces can change which that is. A negative frequency is an imaginary one. A polar distortion is one that allows a polarisation which the ions on their ideal sites wouldn't, and may be only a dopant's off-centring. Shifts are from the nearest ideal sites, less the anions' mean shift. Their polarisation has no part from the electrons, and includes that of the atoms that move around a dopant or vacancy, which isn't ferroelectricity. Space groups hold within 0.012 Å, and coordinations are Hoppe's effective ones. A cell's framework is the bonds of the cations on Ti's sites, up to 1.3 times each one's mean length. The cell counts as its phase while it keeps most of the ideal framework's bonds, gains few others, and keeps roughly its shape, so it may be tilted, distorted, or rebuilt around a dopant.", "known_errors": ["Against measurements, where the first method is judged by marks that were set beforehand. In these checks alone, a cell with any polar distortion counts as having a 1/ε of 0, since none of the measured crystals is ferroelectric.", "1/ε of titanates and KTaO₃ at room temperature, in r²SCAN+rVV10, PBEsol and the LDA: 5 values are off by a mean 46%, 61% and 32%, or with signs −43%, −61% and −12% (mark 20%). That misses. Scored again afterwards, with each polar cell's own permittivity: 5 values are off by a mean 36%, 42% and 32%, or with signs −33%, −41% and −12%.", "1/ε of rutile, titanates and BaZrO₃ under 50 K, in r²SCAN+rVV10, PBEsol and the LDA: 6 values are off by a mean 32%, 49% and 31%, or with signs −27%, −49% and −2.7% (mark 20%). That misses.", "1/ε between undoped oxides or their axes, in r²SCAN+rVV10, PBEsol and the LDA: 20 changes are off by 23%, 24% and 26% of their mean size (mark 50%); the sign is right in 20, 20 and 20 of 20 (mark 80%). That passes. Scored again afterwards, with each polar cell's own permittivity: 20 changes are off by 24%, 26% and 26% of their mean size; the sign is right in 20, 19 and 20 of 20.", "1/ε with doping or alloying, in rutile, perovskites and MgO, where Al in rutile has only a sign, in r²SCAN+rVV10, PBEsol and the LDA: 7 changes are off by 132%, 122% and 136% of their mean size (mark 50%); the sign is right in 8, 5 and 7 of 10 (mark 80%). That misses. Scored again afterwards, with each polar cell's own permittivity: 7 changes are off by 62%, 72% and 63% of their mean size; the sign is right in 8, 6 and 7 of 10.", "Whether a crystal, alloy or strained film is ferroelectric when cold, in r²SCAN+rVV10, PBEsol and the LDA: it's right in 17, 15 and 17 of 19 (mark 80%). That passes.", "SrTiO₃'s permittivity between ±1 MV/cm at room temperature, from a fit that is probably extrapolated, and which of two directions in rutile a field lowers more, in r²SCAN+rVV10, PBEsol and the LDA: 1 value is off by 39%, 54% and 17%, or with signs 39%, 54% and 17% (mark 30%); the sign is right in 1, 1 and 1 of 1 (mark 100%). That misses.", "Undoped oxides' soft modes at room temperature, in r²SCAN+rVV10, PBEsol and the LDA: 11 values are off by a mean 17%, 27% and 15%, or with signs −14%, −27% and −9% (mark 15%). That misses.", "Undoped oxides' lattice constants at room temperature, in r²SCAN+rVV10, PBEsol and the LDA: 12 values are off by a mean 0.2%, 0.3% and 1.2%, or with signs −0.2%, −0.3% and −1.2% (mark 0.5%). That passes.", "Undoped oxides' optical permittivity, which for the first method is PBEsol's on its structure, in r²SCAN+rVV10, PBEsol and the LDA: 7 values are off by a mean 15%, 16% and 15%, or with signs 15%, 16% and 15% (mark 10%). That misses.", "Undoped oxides' gaps, mostly optical ones, in HSE06, the dielectric-dependent hybrid, r²SCAN+rVV10, PBEsol and the LDA: 18 values are off by a mean 8%, 6%, 29%, 42% and 40%, or with signs −2.6%, 3.0%, −29%, −42% and −40% (mark 10%); 11 changes are off by 38%, 20%, 38%, 48% and 43% of their mean size (mark 50%); the sign is right in 10, 11, 10, 9 and 10 of 11 (mark 80%). That passes.", "Undoped SrTiO₃ is slightly ferroelectric here in r²SCAN+rVV10 and PBEsol, but not in the LDA, so a change that undoes this can raise its permittivity. The real crystal isn't polar even when cold, because of its ions' quantum motion, which is left out here.", "A ferroelectric cell's permittivity is that of one frozen domain. So a dopant or strain that makes it more polar can lower it here, and yet raise it at room temperature, by bringing the Curie point nearer. No such permittivity has a check against measurements.", "A finer k-mesh moved a soft mode's force constant by up to 0.1 eV/Å² in rutile, anatase and SrTiO₃, which is about 3% of a permittivity of 100, and 30% of one of 1,000. Equivalent axes can differ by as much. Four cases were repeated whole on finer meshes, which moved their gaps by under 1%.", "In the first 63 repeats in Quantum ESPRESSO, with other potentials, PBEsol's 1/ε differed by a median 3%. Soft crystals differed more: KTaO₃'s permittivity was about 330 here and 2,500 there, and BaO's 109 and 75.", "A doped cell is one arrangement, and not an average over them. So the arrangement, and the cell's shape, can decide the sign of a change, and of a trend with the share.", "The learned potential slightly favours polar forms. Of the first 135 cells that were searched again from another seed, two ended lower, by 1 and 4 meV per formula unit. "], "doubts": ["Some of these results are doubtful; see the notes after them."], "static_permittivity_along_a_b_c": {"r²SCAN+rVV10": [97.6, 72.6, 80.3], "PBEsol": [131, 81.4, 100], "LDA": [92.2, 115, 79.7]}, "mean_static_permittivity": {"r²SCAN+rVV10": 83.5, "PBEsol": 104, "LDA": 95.8}, "principal_static_permittivities": {"r²SCAN+rVV10": [65.4, 77.3, 108], "PBEsol": [75.4, 88.2, 148], "LDA": [69.6, 100, 117]}, "optical_permittivity_along_a_b_c": {"PBEsol on the r²SCAN+rVV10 structure": [5.4, 5.32, 5.38], "PBEsol": [5.38, 5.31, 5.37], "LDA": [5.45, 5.44, 5.44]}, "along a (the most polarisable axis in PBEsol)": {"static_permittivity's_numerical_range": {"r²SCAN+rVV10": [91.5, 105], "PBEsol": [118, 150], "LDA": [86.6, 99.0]}, "permittivity_between_fields_of_±1_MV_per_cm": {"r²SCAN+rVV10": 88.1, "PBEsol": 108, "LDA": 85.1}, "polarisation_gained_in_each_field_uC_per_cm2": {"r²SCAN+rVV10": [7.82, 7.6], "PBEsol": [9.13, 9.77], "LDA": [7.14, 7.75]}, "energy_stored_in_each_field_J_per_cm3": {"r²SCAN+rVV10": [3.71, 3.62], "PBEsol": [4.1, 4.52], "LDA": [3.39, 3.76]}}, "soft_mode_along_a_b_c_per_cm": {"r²SCAN+rVV10": [86, 168, 81], "PBEsol": [73, 41, 51], "LDA": [88, 41, 56]}, "its_share_of_the_ions'_permittivity": {"r²SCAN+rVV10": [0.13, 0.17, 0.11], "PBEsol": [0.12, 0.21, 0.23], "LDA": [0.41, 0.23, 0.2]}, "the_cell's_lowest_and_highest_optical_vibration_per_cm": {"PBEsol": [41, 856]}, "gap_eV": {"r²SCAN+rVV10": 2.14, "PBEsol": 1.8, "LDA": 1.69, "HSE06": 3.28, "dielectric-dependent hybrid": 3.45}, "dielectric-dependent_hybrid's_share_of_exact_exchange": 0.186, "space_group": {"r²SCAN+rVV10": "P1, with a polar distortion", "PBEsol": "P1, with a polar distortion", "LDA": "P1, with a polar distortion"}, "a_b_c_A": {"r²SCAN+rVV10": [3.87, 3.944, 3.873], "PBEsol": [3.86, 3.944, 3.862], "LDA": [3.821, 3.903, 3.823]}, "angles_deg": {"r²SCAN+rVV10": [90.0, 90.5, 90.0], "PBEsol": [90.0, 90.5, 90.0], "LDA": [90.0, 90.4, 90.0]}, "volume_per_formula_unit_A3": {"r²SCAN+rVV10": 59.1, "PBEsol": 58.8, "LDA": 57.01}, "mean_polar_shift_of_Ti_along_a_b_c_A": {"r²SCAN+rVV10": [-0.042, 0.032, -0.061], "PBEsol": [-0.04, 0.038, -0.065], "LDA": [-0.037, 0.02, -0.061]}, "polarisation_of_the_ions'_shifts_by_formal_charges_uC_per_cm2": {"r²SCAN+rVV10": 12.5, "PBEsol": 13.4, "LDA": 12.3}, "mean_angle_at_the_anions_that_join_octahedra_deg": {"r²SCAN+rVV10": 168.9, "PBEsol": 167.3, "LDA": 167.0}, "what_explains_them_in_r²SCAN+rVV10": {"by_element": {"Sr": {"mean_bond_A": 2.722, "shortest_bond_A": 2.557, "coordination": 10.3, "largest_shift_A": 0.23, "mean_PBEsol_born_charge_along_a_b_c_e": [2.56, 2.42, 2.56]}, "Ti": {"mean_bond_A": 1.924, "shortest_bond_A": 1.717, "coordination": 5.4, "largest_shift_A": 0.21, "mean_PBEsol_born_charge_along_a_b_c_e": [6.06, 6.07, 6.04]}, "O": {"largest_shift_A": 0.26, "mean_PBEsol_born_charge_along_a_b_c_e": [-2.86, -2.81, -2.85]}}, "framework's_bonds": {"ideal": 40, "lost": 0, "new": 0}, "cations_on_the_sites_beside_each_anion_vacancy": ["Ti", "Ti"], "valence_edge": {"over_the_mean_potential_at_the_oxygen_cores_eV": 122.53, "elements'_shares": {"O": 0.93, "Ti": 0.06}}, "conduction_edge": {"over_the_mean_potential_at_the_oxygen_cores_eV": 124.67, "elements'_shares": {"Ti": 0.94}}}, "changes": {"from": "perovskite SrTiO₃, stress-free", "1000 over the mean static permittivity": {"r²SCAN+rVV10": 10.5, "PBEsol": 6.5, "LDA": 8.9, "methods_agree_on_the_sign": "yes"}, "the permittivity between fields of ±1 MV/cm along the most polarisable axis": {"r²SCAN+rVV10": -150.9, "PBEsol": -159.0, "LDA": -109.9, "methods_agree_on_the_sign": "yes"}, "the gap, in eV": {"r²SCAN+rVV10": -0.24, "PBEsol": -0.32, "LDA": -0.29, "HSE06": -0.21, "dielectric-dependent hybrid": 0.03, "methods_agree_on_the_sign": "no"}}, "r²SCAN+rVV10_structure": {"cell_A": [[7.74, 0.0, -0.034], [0.0, 7.888, -0.001], [-0.034, -0.001, 7.745]], "fractional_positions": {"Sr": "0.9839 0.0035 0.9810; 0.9961 0.9956 0.5042; 0.9833 0.4994 0.9813; 0.9958 0.5069 0.5039; 0.5070 0.9962 0.9948; 0.4988 0.9896 0.4969; 0.5057 0.5065 0.9941; 0.4985 0.5118 0.4965", "Ti": "0.2543 0.2574 0.2530; 0.2277 0.2508 0.7498; 0.2447 0.7583 0.2421; 0.2541 0.7511 0.7488; 0.7492 0.2505 0.2263; 0.7509 0.7510 0.2529; 0.7474 0.7504 0.7466", "O": "0.0032 0.2476 0.2711; 0.2514 0.9974 0.2476; 0.2752 0.2446 0.5113; 0.0058 0.2511 0.7444; 0.2620 0.0035 0.7573; 0.2221 0.7438 0.0011; 0.0002 0.7480 0.2736; 0.2518 0.4944 0.2543; 0.2677 0.7503 0.5021; 0.0021 0.7497 0.7324; 0.2651 0.4941 0.7515; 0.7345 0.2494 0.0050; 0.5126 0.2483 0.2851; 0.7549 0.0037 0.2624; 0.2809 0.2503 0.0027; 0.7338 0.9882 0.7311; 0.7699 0.7511 0.0031; 0.4996 0.7478 0.2281; 0.7554 0.4943 0.2617; 0.7286 0.7494 0.4924; 0.4927 0.7511 0.7767; 0.7328 0.5130 0.7329"}}, "notes_on_the_results": {"doubts": ["In r²SCAN+rVV10, PBEsol and the LDA the cell is polar, so its permittivity may be a frozen ferroelectric's, and far from that at room temperature."]}, "run_times": ["a search with the learned potential PET-MAD, 3 runs (16 to 37 atoms): 47 to 586 s each on 16 vCPUs (AMD EPYC).", "a search with the learned potential PET-MAD (37 atoms): 777 s on 32 vCPUs (AMD EPYC).", "PBEsol relaxation in VASP, 2 runs (37 atoms): 175 to 264 s each on 32 vCPUs (Intel Xeon).", "PBEsol forces on displaced atoms in VASP, 11 runs (37 atoms): 1,108 to 2,335 s each on 32 vCPUs (AMD EPYC, Intel Xeon).", "r²SCAN+rVV10 relaxation in VASP, 2 runs (37 atoms): 826 to 1,311 s each on 32 vCPUs (AMD EPYC, Intel Xeon).", "PBEsol permittivity and Born charges by perturbation theory in VASP, 2 runs (37 atoms): 1,081 to 1,100 s each on 32 vCPUs (AMD EPYC).", "r²SCAN+rVV10 forces on displaced atoms in VASP, 9 runs (37 atoms): 664 to 1,583 s each on 32 vCPUs (AMD EPYC, Intel Xeon).", "r²SCAN+rVV10 relaxation under constant forces in VASP, 3 runs (37 atoms): 522 to 1,587 s each on 32 vCPUs (AMD EPYC, Intel Xeon).", "r²SCAN+rVV10 levels on a fine mesh in VASP (37 atoms): 848 s on 32 vCPUs (AMD EPYC).", "PBEsol relaxation under constant forces in VASP, 2 runs (37 atoms): 384 to 466 s each on 32 vCPUs (AMD EPYC).", "PBEsol levels on a fine mesh in VASP, 2 runs (37 atoms): 294 to 585 s each on 32 vCPUs (AMD EPYC, Intel Xeon).", "LDA relaxation in VASP (37 atoms): 480 s on 32 vCPUs (AMD EPYC).", "LDA forces on displaced atoms in VASP, 4 runs (37 atoms): 346 to 1,445 s each on 32 vCPUs (AMD EPYC).", "LDA permittivity and Born charges by perturbation theory in VASP (37 atoms): 1,548 s on 32 vCPUs (AMD EPYC).", "LDA relaxation under constant forces in VASP, 2 runs (37 atoms): 403 to 530 s each on 32 vCPUs (AMD EPYC).", "LDA levels on a fine mesh in VASP (37 atoms): 512 s on 32 vCPUs (AMD EPYC).", "HSE06 single point in VASP, 3 runs (16 to 37 atoms): 338 to 857 s each on 32 vCPUs (AMD EPYC, Intel Xeon).", "dielectric-dependent hybrid single point in VASP (37 atoms): 1,074 s on 32 vCPUs (AMD EPYC).", "PBEsol relaxation in VASP, 4 runs (16 to 20 atoms): 122 to 316 s each on 16 vCPUs (AMD EPYC).", "PBEsol forces on displaced atoms in VASP, 3 runs (16 to 20 atoms): 356 to 1,289 s each on 16 vCPUs (AMD EPYC).", "r²SCAN+rVV10 relaxation in VASP, 3 runs (16 to 20 atoms): 293 to 1,237 s each on 16 vCPUs (AMD EPYC).", "PBEsol permittivity and Born charges by perturbation theory in VASP, 2 runs (16 to 20 atoms): 752 to 1,308 s each on 16 vCPUs (AMD EPYC).", "r²SCAN+rVV10 forces on displaced atoms in VASP, 4 runs (16 to 20 atoms): 593 to 888 s each on 16 vCPUs (AMD EPYC).", "LDA relaxation in VASP, 2 runs (16 to 20 atoms): 299 to 856 s each on 16 vCPUs (AMD EPYC).", "LDA forces on displaced atoms in VASP, 3 runs (16 to 20 atoms): 135 to 312 s each on 16 vCPUs (AMD EPYC, Intel Xeon).", "PBEsol levels on a fine mesh in VASP, 2 runs (16 to 20 atoms): 141 to 176 s each on 16 vCPUs (AMD EPYC, Intel Xeon)."]}